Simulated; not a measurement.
{"formula": "SnReF6", "space_group": "Fm-3m", "property": "magnetic ground state among collinear orders", "method": {"name": "r²SCAN", "program": "dft", "known_error": "On insulators without a U in our tests, it told rightly whether a magnet has a net moment or is an antiferromagnet in 124 of 135, missed measured ordered moments by 0.4 μB on average, and gave an order to 9 of 22 that really have none. Its competing phases and elements may have used any of our builds. Put on one zero, their energies agreed within 0.13 meV per atom in nine of ten, but about one magnetic run in fifty ended in another state."}, "notes": ["The moments are spins alone, and a site's is that within a sphere whose radius is about 0.4 of its atom's shortest bond. That holds only a third to three quarters of a 4d or 5d ion's spin.", "The values with spin–orbit coupling rest on a further run, with no atom moved and the spins started along c. All the others leave it out.", "With spin–orbit coupling a gap in r²SCAN is usually too narrow, so it needn't be nearer the real one than the gap without.", "The magnetic orders were compared without spin–orbit coupling, which is strong on Re, and can change which is lowest."], "caution": "Some of these results are doubtful; see the notes after them.", "values": {"magnetic_order": "antiferromagnetic", "kind_of_order_is_decided_in_this_method": true, "net_moment_μB_per_formula_unit": 0.0, "site_moments_μB": {"Re": [1.5, -1.5], "F": [0.07, -0.07]}, "with_spin_orbit": {"sizes_of_spin_moments_μB": {"Re": 1.46}}, "without_it_on_the_same_k_points": {"sizes_of_spin_moments_μB": {"Re": 1.5}}, "list_of_orders": [{"order": "the ground state's order (spins opposed in half of the Re–Re pairs at 6.14 Å)", "energy_meV_per_magnetic_atom": -1.1}, {"order": "spins opposed in 2/3 of the Re–Re pairs at 6.14 Å", "energy_meV_per_magnetic_atom": -0.5}, {"order": "parallel spins", "energy_meV_per_magnetic_atom": 0}, {"order": "no moments", "energy_meV_per_magnetic_atom": 2022}]}, "structure": {"cell": {"a": 8.679}, "sites": [["Sn", "4a", 0, 0, 0], ["Re", "4b", 0.5, 0.5, 0.5], ["F", "24e", 0.2739, 0, 0]], "relaxed_in": "r²SCAN", "starting_structure": "a calculated one, made by putting other elements into a structure from the Materials Project or the Crystallography Open Database and relaxing it with the learned potential PET-OMat"}, "ground_state": {"method": "r²SCAN", "program": "dft", "energy_above_hull_meV_per_atom": 68}, "notes_on_the_results": {"notes": ["By their coarse meshes of k-points, the list's energies can be several meV off.", "Another structure of this formula, one built by analogy with a form of MnSnF₆, in space group R-3, lies 14 meV per atom below the crystal.", "Spins are opposed in half of the Re–Re pairs at 6.14 Å and in all at 8.68 Å. The spins form alternating (111) layers, 5.0 Å apart. With its spins parallel, the net moment is 3.00 μB per formula unit, which counts the spin outside the spheres too.", "This is the lowest state found from four collinear starts. The list's distances and energies, per Re, are from rougher runs with fewer k-points, on the structure relaxed from parallel spins. With the full k-points, and relaxed only where that promised a gain, this state lies 1.1 meV per Re below parallel spins. Relaxing this order promised next to no gain, so its structure is the one to which the parallel start relaxed. In the list, the state at +2022 is a metal.", "Without a U, the gap in r²SCAN of a compound with moments on an open d shell can be several times too narrow."]}}